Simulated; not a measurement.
{"material": "amorphous Ti₀.₉Ga₀.₁O₁.₉₅ on 4H-SiC", "family": "amorphous insulators on GaN and silicon carbide", "design": {"channel": "4H-SiC", "host": "Ti", "guest": "Ga", "share": 0.1, "nitrogen": 0}, "what": "one cell of amorphous Ti₀.₉Ga₀.₁O₁.₉₅", "formula": "Ga4Ti32O70", "method": "Quenched from the melt with the learned potential PET-MAD, which also gave the vibrations, and relaxed with its cell in r²SCAN (our DFT code). The gap with vibrations is from one snapshot, so its difference from the gap at rest is noisy. A gap is at Γ. It passes over one filled level for every 20 anions, and up to as many empty ones that are spread over fewer than ten atoms. Our DFT code is version 0.2.0, and VASP is version 6.6.1, in our patched build r10. PET-MAD gives forces in two ways, as the gradient of its energy and by a quicker direct prediction, which needn't agree with it. This cell was quenched with the gradient, and the glasses in the method's own check against measurements with the direct forces. The optical permittivity is from r²SCAN in VASP.", "check_against_measurements": {"summary": "Barriers for holes were compared with 18 photoemission values from three groups, mostly of simple oxides on GaN. A change of insulator within one group's values was 0.63 eV off, against 1.03 eV for predicting no change, but among the metal oxides alone it was hardly better than predicting no change. Barriers for electrons failed the same check (1.6 eV off, no better than no change), and oxynitrides, the interface's own dipole and the other properties are unchecked.", "properties": {"barrier for holes": {"bar": "missed, with an error in a change of 0.63 eV, where 0.5 was allowed and predicting no change gives 1.03", "least_change_taken_as_resolved": "0.65 eV"}}, "failed": {"barrier for electrons": "an error in a change of 1.63 eV, against a bar of 0.50 and 1.60 for predicting no change"}}, "known_limit": "Against 12 measured cases on GaN and SiC, ten of this method's conduction edges were within about 0.8 eV, as often high as low. MgO's was about 3 eV too low, and that of an oxide of Al and Ti 1.5 eV too high. So a change in the barrier for electrons between insulators was no better than predicting none.", "caveats": ["By our own rule, a cell is partly crystallised if its cations' strongest Bragg peak is over half a perfect crystal's. Glassy ones have 0.15 to 0.4 of it, and some lie between.", "The hybrid's gaps of these glasses can miss those of real films by about 2 eV either way. Silica's is 9.9 eV against a measured 8.9 (Afanas'ev and Stesmans, 2000), and MgO's barriers on GaN are 2.3 eV for holes and 0.1 for electrons, against a measured 1.2 and 2.8 (Supardan and colleagues, 2019)."], "quench_ps": 13.8, "partly_crystallised": false, "density_g_cm3": 3.169, "optical_permittivity_zz": 4.252, "gap_ev": {"r2scan": 3.395, "hse06": 4.596, "dielectric_dependent_pbe0": 5.222, "dielectric_dependent_pbe0_with_vibrations": 4.76}, "cations": {"Ga": {"anions_around": 4.25, "median_bond_angstrom": 1.838}, "Ti": {"anions_around": 4.969, "median_bond_angstrom": 1.879}}, "largest_force_left_ev_angstrom": 0.042, "structure_from_learned_potential": {"lattice_angstrom": [[11.546, 0.0, 0.0], [0.0, 11.546, 0.0], [0.0, 0.0, 11.546]], "sites_fractional": [["O", 0.207, 0.3942, 0.1062], ["Ti", 0.6002, 0.5371, 0.4205], ["O", 0.56, 0.0461, 0.9207], ["O", 0.5804, 0.7459, 0.9845], ["Ti", 0.5252, 0.1438, 0.8052], ["Ti", 0.2585, 0.7334, 0.7476], ["Ti", 0.6426, 0.796, 0.1206], ["Ti", 0.7157, 0.0311, 0.9624], ["Ti", 0.0175, 0.8597, 0.4103], ["Ti", 0.645, 0.7793, 0.5779], ["O", 0.1921, 0.8521, 0.1424], ["O", 0.3635, 0.3525, 0.6771], ["O", 0.736, 0.4102, 0.0972], ["O", 0.4892, 0.2833, 0.1951], ["O", 0.3581, 0.9468, 0.4744], ["O", 0.5567, 0.8443, 0.2402], ["O", 0.1244, 0.0059, 0.9039], ["Ti", 0.06, 0.0414, 0.5879], ["O", 0.8351, 0.1255, 0.2668], ["O", 0.0716, 0.9815, 0.3], ["O", 0.3319, 0.6509, 0.1079], ["O", 0.3576, 0.791, 0.3304], ["O", 0.8359, 0.9767, 0.8741], ["Ti", 0.0222, 0.6966, 0.9188], ["O", 0.6781, 0.1193, 0.7417], ["O", 0.9133, 0.7213, 0.8017], ["O", 0.5654, 0.7701, 0.7106], ["O", 0.3815, 0.2898, 0.4302], ["O", 0.5885, 0.9163, 0.4923], ["O", 0.039, 0.1775, 0.2178], ["O", 0.0939, 0.3925, 0.3376], ["O", 0.4714, 0.0599, 0.312], ["Ti", 0.526, 0.6964, 0.8456], ["Ti", 0.264, 0.8125, 0.4665], ["Ti", 0.9138, 0.1675, 0.0951], ["O", 0.9562, 0.1833, 0.9186], ["O", 0.7527, 0.9046, 0.6386], ["O", 0.5905, 0.6881, 0.4601], ["O", 0.1396, 0.9137, 0.5182], ["Ti", 0.9809, 0.0367, 0.846], ["O", 0.67, 0.3334, 0.3197], ["Ti", 0.8797, 0.6017, 0.4812], ["O", 0.0726, 0.1654, 0.4791], ["O", 0.99, 0.9305, 0.699], ["O", 0.948, 0.8208, 0.2617], ["O", 0.9728, 0.0208, 0.0733], ["O", 0.9338, 0.6089, 0.3263], ["Ti", 0.0434, 0.9057, 0.1529], ["Ga", 0.1958, 0.4865, 0.822], ["O", 0.7564, 0.699, 0.177], ["Ti", 0.1381, 0.3078, 0.2087], ["Ti", 0.4864, 0.9149, 0.3627], ["Ti", 0.0269, 0.3395, 0.5097], ["O", 0.2234, 0.0964, 0.6433], ["O", 0.955, 0.76, 0.5248], ["Ti", 0.2551, 0.7291, 0.2158], ["Ti", 0.2476, 0.2579, 0.6994], ["O", 0.9659, 0.3269, 0.0988], ["Ti", 0.9828, 0.1141, 0.352], ["O", 0.1204, 0.5633, 0.9434], ["O", 0.3088, 0.742, 0.5905], ["Ti", 0.4039, 0.2064, 0.2956], ["Ti", 0.9787, 0.2944, 0.7957], ["O", 0.7141, 0.9254, 0.076], ["O", 0.2577, 0.2104, 0.2439], ["O", 0.9193, 0.5771, 0.0531], ["Ti", 0.4832, 0.4291, 0.9005], ["Ti", 0.3441, 0.4124, 0.5163], ["O", 0.3251, 0.4648, 0.9131], ["O", 0.3159, 0.9093, 0.7435], ["Ga", 0.2479, 0.5324, 0.0485], ["O", 0.7656, 0.1577, 0.041], ["O", 0.7559, 0.5128, 0.4599], ["Ti", 0.657, 0.0433, 0.6063], ["Ti", 0.8708, 0.4303, 0.0269], ["O", 0.145, 0.6017, 0.2162], ["Ga", 0.3578, 0.0031, 0.6185], ["Ti", 0.9068, 0.6786, 0.1805], ["Ti", 0.116, 0.553, 0.3658], ["O", 0.206, 0.5886, 0.7082], ["O", 0.1807, 0.3328, 0.5691], ["O", 0.9036, 0.2719, 0.4172], ["O", 0.5404, 0.2896, 0.8537], ["Ti", 0.5962, 0.4035, 0.1789], ["O", 0.486, 0.4789, 0.5114], ["O", 0.5576, 0.5463, 0.8249], ["Ti", 0.8835, 0.8086, 0.6718], ["O", 0.3699, 0.7006, 0.8492], ["O", 0.0137, 0.1389, 0.7185], ["O", 0.7006, 0.1401, 0.495], ["O", 0.0085, 0.5109, 0.5072], ["Ga", 0.2531, 0.0269, 0.8261], ["O", 0.1343, 0.7726, 0.8463], ["O", 0.9405, 0.9936, 0.4734], ["O", 0.1396, 0.3359, 0.8019], ["O", 0.5642, 0.5296, 0.2681], ["O", 0.1423, 0.7407, 0.3798], ["O", 0.988, 0.7787, 0.0545], ["O", 0.5181, 0.4519, 0.0448], ["Ti", 0.7599, 0.2236, 0.3723], ["O", 0.8937, 0.4011, 0.8701], ["O", 0.3442, 0.1559, 0.8173], ["O", 0.2536, 0.5248, 0.4346], ["O", 0.4952, 0.0732, 0.6493], ["O", 0.7787, 0.6887, 0.6003], ["O", 0.9499, 0.3351, 0.6435]]}, "structure_after_r2scan": {"lattice_angstrom": [[11.622, 0.424, 0.045], [0.424, 11.694, -0.063], [0.045, -0.063, 11.314]], "sites_fractional": [["O", 0.174, 0.3862, 0.0849], ["Ti", 0.6078, 0.524, 0.422], ["O", 0.5698, 0.0479, 0.9139], ["O", 0.5972, 0.7348, 0.9768], ["Ti", 0.5215, 0.1461, 0.8019], ["Ti", 0.2669, 0.7318, 0.7478], ["Ti", 0.6475, 0.7937, 0.1148], ["Ti", 0.7185, 0.0319, 0.9729], ["Ti", 0.0204, 0.86, 0.4112], ["Ti", 0.6431, 0.7781, 0.5734], ["O", 0.1862, 0.8378, 0.1343], ["O", 0.3626, 0.3459, 0.6785], ["O", 0.7261, 0.4195, 0.0994], ["O", 0.5073, 0.2802, 0.2027], ["O", 0.355, 0.9397, 0.4707], ["O", 0.5439, 0.8385, 0.2236], ["O", 0.1274, 0.0125, 0.9034], ["Ti", 0.0606, 0.0429, 0.5905], ["O", 0.8419, 0.1375, 0.2646], ["O", 0.0741, 0.975, 0.2979], ["O", 0.3257, 0.6321, 0.1054], ["O", 0.3574, 0.7843, 0.3239], ["O", 0.8344, 0.9896, 0.8711], ["Ti", 0.0274, 0.7098, 0.9101], ["O", 0.6662, 0.1348, 0.7198], ["O", 0.914, 0.7336, 0.799], ["O", 0.565, 0.7675, 0.7092], ["O", 0.3925, 0.2826, 0.4338], ["O", 0.5876, 0.9104, 0.4779], ["O", 0.0499, 0.1682, 0.2126], ["O", 0.0905, 0.392, 0.3345], ["O", 0.4655, 0.0549, 0.3053], ["Ti", 0.5315, 0.6869, 0.8418], ["Ti", 0.2677, 0.8075, 0.4645], ["Ti", 0.9098, 0.1683, 0.0975], ["O", 0.9533, 0.1908, 0.9238], ["O", 0.7441, 0.9122, 0.6347], ["O", 0.5928, 0.6764, 0.4686], ["O", 0.1421, 0.9104, 0.522], ["Ti", 0.9811, 0.043, 0.8512], ["O", 0.671, 0.3588, 0.3382], ["Ti", 0.8822, 0.6046, 0.4888], ["O", 0.0772, 0.1639, 0.4777], ["O", 0.9868, 0.9391, 0.6995], ["O", 0.9468, 0.8267, 0.2657], ["O", 0.9683, 0.0172, 0.0661], ["O", 0.9434, 0.6166, 0.3344], ["Ti", 0.0396, 0.9016, 0.1511], ["Ga", 0.1952, 0.4857, 0.8181], ["O", 0.7578, 0.7022, 0.191], ["Ti", 0.1304, 0.3027, 0.2014], ["Ti", 0.4807, 0.9108, 0.355], ["Ti", 0.0283, 0.3402, 0.5091], ["O", 0.2227, 0.0927, 0.6482], ["O", 0.9573, 0.7704, 0.5272], ["Ti", 0.2552, 0.7196, 0.2154], ["Ti", 0.2482, 0.255, 0.6974], ["O", 0.95, 0.3235, 0.1153], ["Ti", 0.989, 0.116, 0.3516], ["O", 0.1116, 0.57, 0.9368], ["O", 0.3201, 0.7361, 0.5888], ["Ti", 0.4108, 0.2068, 0.2916], ["Ti", 0.9801, 0.3002, 0.7999], ["O", 0.7194, 0.9198, 0.0801], ["O", 0.2676, 0.2245, 0.2346], ["O", 0.9223, 0.5665, 0.0769], ["Ti", 0.4764, 0.431, 0.9025], ["Ti", 0.3544, 0.4089, 0.5192], ["O", 0.3175, 0.4603, 0.9175], ["O", 0.3213, 0.9052, 0.7465], ["Ga", 0.2268, 0.5255, 0.0574], ["O", 0.7612, 0.1601, 0.0481], ["O", 0.7698, 0.5172, 0.4623], ["Ti", 0.649, 0.0472, 0.5928], ["Ti", 0.8654, 0.4341, 0.0375], ["O", 0.1468, 0.5929, 0.2132], ["Ga", 0.3596, 0.9932, 0.6188], ["Ti", 0.909, 0.6826, 0.1871], ["Ti", 0.1167, 0.5471, 0.3676], ["O", 0.218, 0.5896, 0.7086], ["O", 0.1813, 0.3254, 0.5659], ["O", 0.9015, 0.2725, 0.4251], ["O", 0.5308, 0.287, 0.8629], ["Ti", 0.5896, 0.4107, 0.1818], ["O", 0.4922, 0.4706, 0.5126], ["O", 0.5564, 0.5351, 0.8208], ["Ti", 0.8824, 0.8242, 0.6703], ["O", 0.3764, 0.6989, 0.8541], ["O", 0.0113, 0.143, 0.7218], ["O", 0.6912, 0.1402, 0.475], ["O", 0.0161, 0.5109, 0.5139], ["Ga", 0.2562, 0.0301, 0.8259], ["O", 0.1377, 0.7816, 0.8414], ["O", 0.9449, 0.0038, 0.4741], ["O", 0.139, 0.339, 0.8012], ["O", 0.5534, 0.5377, 0.2736], ["O", 0.1479, 0.7374, 0.3781], ["O", 0.9811, 0.7747, 0.0553], ["O", 0.5058, 0.4564, 0.0512], ["Ti", 0.7608, 0.2347, 0.3751], ["O", 0.8949, 0.4104, 0.877], ["O", 0.344, 0.1542, 0.8196], ["O", 0.2551, 0.5141, 0.4348], ["O", 0.4897, 0.0663, 0.645], ["O", 0.785, 0.6976, 0.6015], ["O", 0.9518, 0.3426, 0.6463]]}, "run_times": ["r²SCAN and HSE06 on the channel's crystal in our DFT code (8 atoms): 8 s on 16 vCPUs (Intel Xeon).", "melt and quench of the insulator on the channel with PET-MAD, 10 runs (283 atoms): 1,093 to 3,606 s each on 16 vCPUs (AMD EPYC).", "r²SCAN relaxation of the stack in our DFT code, 10 runs (379 atoms): 223 to 860 s each on 16 vCPUs (Intel Xeon).", "melt, quench and vibrations of the glass with PET-MAD, on its energy's gradient, 6 runs (106 atoms): 3,658 to 5,012 s each on 4 vCPUs (AMD EPYC).", "r²SCAN relaxation of the glass in our DFT code, 6 runs (106 atoms): 174 to 737 s each on 16 vCPUs (AMD EPYC, Intel Xeon).", "levels of the glass in our DFT code, once with HSE06 and twice with dielectric-dependent PBE0, 6 runs (106 atoms): 296 to 1,195 s each on 16 vCPUs (AMD EPYC, Intel Xeon)."]}